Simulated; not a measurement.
{"formula": "HfZrNi6", "space_group": "P6_3/mmc", "property": "electric field gradients and quadrupole couplings", "method": {"name": "r²SCAN", "program": "our DFT code", "known_error": "In our tests on 74 crystals, 83 quadrupole couplings of various elements lay typically 10% from the measured ones, and within 25% four times in five, though small ones can be far off."}, "notes": ["The gradients are for atoms at rest. Vzz is the tensor's principal value of largest size. A coupling is the size of eQVzz/h, for the isotope's tabulated quadrupole moment Q (Stone, IAEA, INDC(NDS)-0833, 2021). A site's number counts its element's sites in the structure's order.", "Spin–orbit coupling is left out, which can move the gradients at and beside Hf. In our tests it moved some heavy elements' by next to nothing, and Bi's in Bi₂Se₃ by over half."], "caution": "Some of these results are doubtful; see the notes after them.", "values": {"sites": {"Hf": {"Vzz_1e21_V_per_m2": -4.55, "asymmetry": 0.0, "Vzz_axis": "along c", "isotope": "177Hf", "quadrupole_coupling_size_MHz": 371, "highest_NQR_line_MHz": 79.4}, "Zr": {"Vzz_1e21_V_per_m2": 0.04}, "Ni1": {"Vzz_1e21_V_per_m2": -3.97, "asymmetry": 0.34, "isotope": "61Ni", "quadrupole_coupling_size_MHz": 15.6, "highest_NQR_line_MHz": 7.92}, "Ni2": {"Vzz_1e21_V_per_m2": 3.32, "asymmetry": 0.67, "isotope": "61Ni", "quadrupole_coupling_size_MHz": 13.0, "highest_NQR_line_MHz": 6.97}}}, "structure": {"cell": {"a": 5.248, "c": 8.51}, "sites": [["Hf", "2a", 0, 0, 0], ["Zr", "2c", "1/3", "2/3", 0.25], ["Ni", "6g", 0.5, 0, 0], ["Ni", "6h", 0.8221, 0.6442, 0.25]], "relaxed_in": "r²SCAN", "starting_structure": "a calculated one, made by putting other elements into a structure from the Materials Project or the Crystallography Open Database and relaxing it with the learned potential PET-OMat"}, "ground_state": {"method": "r²SCAN", "program": "our DFT code", "energy_above_hull_meV_per_atom": 5, "magnetic_order": "none"}, "notes_on_the_results": {"notes": ["The gradient at Ni1 and Ni2 is less sure than the known error says. In our repeats of gradients over 0.3 × 10²¹ V/m² that passed our other checks, our DFT code's and VASP's sizes differed by over a quarter at 17 of 48 sites of Ni and 12 of 44 of Ir, against 4% of all others.", "At Zr, Ni1 and Ni2, a coarser mesh of k-points may change the gradient by up to a quarter, or by 0.04 × 10²¹ V/m² where it is small.", "At Zr the asymmetry comes out as 0.00, and 91Zr's coupling and highest NQR line as 0.152 and 0.046 MHz. Only Vzz is given as a value, and it shows only that the gradient is near zero, since in a metal so small a one may be mostly the k-mesh's noise."]}, "run_times": {"this_property": ["Our DFT code, r²SCAN single point with electric field gradients (16 atoms, 1,152 k-points): 39 s on 16 vCPUs (Intel Xeon).", "Our DFT code, r²SCAN single point with electric field gradients (16 atoms, 600 k-points): 71 s on 4 vCPUs (Intel Xeon).", "Together these used 15 vCPU-minutes."]}}